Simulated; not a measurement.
{"formula": "Ba2Sb2O7", "space_group": "Imma", "property": "lattice thermal conductivity", "of": {"temperature_K": 300}, "method": {"name": "the phonons' Boltzmann equation with three-phonon, four-phonon and isotope scattering, and wave-like tunnelling between branches, on forces from r²SCAN", "program": "The DFT code, phono3py 4.13 and FourPhonon 1.3, with our own scripts for the force constants", "known_error": "In our test of r²SCAN near 300 K on 44 crystals that are bonded in three dimensions, it lay typically 13% above single crystals' measured values and 50% above polycrystals', and one in ten was off by a factor of 2."}, "notes": ["The crystal is taken as perfectly ordered, and any mixing of its elements on one kind of site, as in a solid solution, would usually lower the conductivity, and greatly if their masses differ widely.", "The conductivity is a mean over directions, for the perfect lattice as it is at 0 K, whether or not that survives to this temperature.", "The force constants were fitted to the forces in 64 randomly displaced supercells, with Born charges found by perturbation theory with r²SCAN.", "The strongest bonds set the cubic forces' share, which says little of a loosely held atom.", "The carriers' medians are weighted by the heat that each mode carries, and that of the free path needn't be the product of the other two. These medians follow whichever modes still carry the heat, so more scattering can raise them.", "Branches are counted from the lowest at each wavevector.", "The phonons' mesh has 250 wavevectors, and a listed mode's share of the heat is that of all its equivalent wavevectors together. The modes nearest Γ also stand for the longer waves that the mesh misses, so their shares, and those of the lowest frequencies, depend on the mesh.", "Tunnelling between branches is in the conductivity, and is left out of the shares of the heat and of the medians.", "An element's sites are numbered in the order in which the structure lists them.", "Wavevectors q are in the reciprocal axes of the conventional cell. After ≡ comes the shortest equivalent one.", "The values leave out spin–orbit coupling.", "The remaining notes are on the crystal's structure and ground state.", "The gap in r²SCAN is typically 20 to 30% too narrow, by our tests."], "structure": {"cell": {"a": 7.689, "b": 10.618, "c": 7.989}, "sites": [["Ba", "4a", 0, 0, 0], ["Ba", "4c", 0.25, 0.25, 0.25], ["Sb", "4b", 0, 0, 0.5], ["Sb", "4d", 0.25, 0.25, 0.75], ["O", "4e", 0, 0.25, 0.8453], ["O", "8h", 0, 0.0881, 0.2927], ["O", "16j", 0.1964, 0.1197, 0.5763]], "relaxed_in": "r²SCAN", "starting_structure": "a calculated one from the Materials Project"}, "values": {"conductivity_W_per_m_K": 3.0, "conductivity_by_axis_W_per_m_K": {"a": 3.1, "b": 3.3, "c": 2.6}, "isotopically_pure_conductivity_W_per_m_K": 3.0, "conductivity_in_100_nm_grains_W_per_m_K": 2.3, "conductivity_by_axis_within_one_100_nm_grain_W_per_m_K": {"a": 2.4, "b": 2.5, "c": 2.0}, "frequency_below_which_heat_is_carried_in_100_nm_grains_cm-1": {"50%": 79, "90%": 309}, "percent_of_heat_by_the_lowest_three_branches_in_100_nm_grains": 29, "lattice_thermal_diffusivity_mm2_per_s": 1.3, "isochoric_heat_capacity_MJ_per_m3_K": 2.23, "heat_carriers": {"median_free_path_nm": 14, "median_speed_km_per_s": 2.4, "median_lifetime_ps": 5.4, "percent_of_heat_capacity_that_carries_half_the_heat": 0.97}, "frequency_below_which_heat_is_carried_cm-1": {"50%": 66, "90%": 257}, "percent_of_heat_by_frequency_cm-1": {"0 to 50": 34, "50 to 100": 35, "100 to 150": 12, "150 to 200": 6, "200 to 250": 3, "250 to 300": 2, "300 to 350": 2, "350 to 400": 2, "over 400": 4}, "percent_of_heat_by_branch": {"1": 12, "2": 19, "3": 9, "4": 5, "5": 14, "6": 4, "7 to 66": 37}, "modes_that_carry_the_most_heat": [{"branch": 5, "at": "q = (1/5, 1/5, 0)", "equivalent_wavevectors": 4, "frequency_cm-1": 66, "speed_km_per_s": 5.5, "lifetime_ps": 12, "percent_of_heat": 4.8}, {"branch": 1, "at": "q = (0, 0, 1/5)", "equivalent_wavevectors": 2, "frequency_cm-1": 25, "speed_km_per_s": 2.9, "lifetime_ps": 68, "percent_of_heat": 4.6}, {"branch": 2, "at": "q = (0, 1/5, 1/5)", "equivalent_wavevectors": 4, "frequency_cm-1": 34, "speed_km_per_s": 3.0, "lifetime_ps": 33, "percent_of_heat": 3.8}, {"branch": 2, "at": "q = (1/5, 1/5, 0)", "equivalent_wavevectors": 4, "frequency_cm-1": 33, "speed_km_per_s": 2.8, "lifetime_ps": 37, "percent_of_heat": 3.7}, {"branch": 2, "at": "q = (0, 1/5, 0)", "equivalent_wavevectors": 2, "frequency_cm-1": 24, "speed_km_per_s": 3.7, "lifetime_ps": 49, "percent_of_heat": 3.5}, {"branch": 5, "at": "q = (1/5, 0, 0)", "equivalent_wavevectors": 2, "frequency_cm-1": 53, "speed_km_per_s": 5.5, "lifetime_ps": 10, "percent_of_heat": 2.6}, {"branch": 3, "at": "q = (0, 1/5, 0)", "equivalent_wavevectors": 2, "frequency_cm-1": 36, "speed_km_per_s": 5.6, "lifetime_ps": 16, "percent_of_heat": 2.6}, {"branch": 2, "at": "q = (0, 0, 1/5)", "equivalent_wavevectors": 2, "frequency_cm-1": 30, "speed_km_per_s": 3.4, "lifetime_ps": 26, "percent_of_heat": 2.4}], "heat_capacity_weighted_anharmonic_linewidth_percent_of_frequency": 2.3, "cubic_forces_at_classical_thermal_displacements_percent_of_harmonic": 15, "four_phonon_percent_of_heat_carrying_phonons_scattering": 14, "tunnelling_percent_of_conductivity": 15}, "ground_state": {"method": "r²SCAN", "program": "dft", "energy_above_hull_meV_per_atom": 19, "magnetic_order": "none"}, "notes_on_the_results": {"notes": ["The conductivity would be 23% higher without four-phonon scattering, and unchanged in the relaxation-time approximation.", "Our own correction for the longest sound waves, which phono3py's mesh samples poorly, gives 13% of the conductivity.", "The grains' walls are taken to scatter every phonon. The conductivity in grains includes 0.44 W/(m K) of tunnelling, which was calculated again with the walls' scattering added to the modes' widths. The values by axis within one grain include tunnelling.", "Tunnelling isn't calculated again for the mean values without four-phonon scattering and with one isotope of each element, but is held at 0.44 W/(m K).", "By the fitted force constants, the lowest optical mode at Γ is 43 cm⁻¹, moving the atoms mostly along c, with 98% of its kinetic energy on Ba (96% on Ba2); and the lowest mode of the waves that double the cell, at the zone-boundary point q = (0, 0, 1) ≡ (0, 1, 0), is 46 cm⁻¹, moving the atoms mostly along c, with 94% of its kinetic energy on Ba (94% on Ba2). A mode can be low because its atoms are heavy, so these shares needn't show which atom is held most loosely.", "A separate calculation of its harmonic spectrum, by frozen waves, found no imaginary mode at its own wavevectors."]}, "run_times": {"this_property": ["Drawing of randomly displaced supercells: 2 s on 4 vCPUs (Intel Xeon).", "r²SCAN single point, 68 runs: from 10 s (66 atoms, 6 k-points) to 44 s (110 atoms, 12 k-points) on 16 vCPUs, summing to 25 min.", "r²SCAN DFPT permittivity and Born charges with their ground state (22 atoms, 48 k-points, further k-points of its own for the field's response): 34 s on 16 vCPUs (AMD EPYC).", "phono3py and FourPhonon, phonon Boltzmann transport with three-phonon scattering and randomly sampled four-phonon processes, after a fit of force constants to given forces (22 atoms, 250 three-phonon q-points): 4.3 min on 16 vCPUs (Intel Xeon).", "Together these used 7.9 vCPU-hours."]}}